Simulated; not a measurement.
{"formula": "BaLaReN4", "space_group": "P2_1/m", "property": "orbital make-up of the electronic states", "method": {"name": "r²SCAN, with Löwdin's projections of the states", "program": "our DFT code", "known_error": "In our tests on 61 crystals, our DFT code and VASP agreed within 0.05 eV on a centre and 1 point on a share nine times in ten, but another choice of orbitals often changes a share by 10 to 60% of itself, and typically moves a centre by 0.1 eV, or by 0.3 for an early metal's d and 0.7 for a metal's p."}, "notes": ["Our DFT code projects the states on free atoms' orbitals, made orthogonal by Löwdin's method, and our own script averages over energy, so counts and shares are approximate.", "A shell's centre is the mean energy of the middle 80% of its filled states, over all its element's atoms, and its marks are the means around their 10% and 90% points. Its count includes its share of the bonds, so a formally empty shell has one too.", "What a shell has below the lowest energy that is counted, as in the 2s bands of N, O and F, is left out, so its count can be short.", "Energies are from the valence-band top, and states are counted down to −12 eV, or −17 for Ba 5p. A shell may have gaps between its marks, so its centre is a mean and needn't be a level. Weight in a distant band can pull a mark far out, and the centre too.", "The shares of the highest filled and the lowest empty state are means over any states that are degenerate with them. Those within 0.3 eV can differ, since a flatter band nearby can outweigh that state.", "The rest of the states lies in shells that aren't named, such as most elements' outer s, or in no orbital, as between the atoms. Most metals' empty p shells aren't projected on, so their neighbours' counts and shares take in part of that weight.", "The empty d shell of Ba is projected on for the shares, and not for the counts.", "The d shells of Ba and La are wide enough to take in part of the neighbours' states, so their weight in the filled states can be too high.", "The f shell of La is empty in the free atom, so its count is mixed in from other states, and its weight in the filled states depends much on the projection.", "r²SCAN puts the empty f levels of La too low, so their share of the lowest empty states can be too high.", "These states are calculated without spin–orbit coupling, which would split Ba 5p and Re 5d.", "The remaining notes are on the crystal's structure and ground state.", "The gap in r²SCAN is typically 20 to 30% too narrow, by our tests."], "values": {"filled_shells": {"Ba 5p": {"electrons_per_atom": 6.0, "centre_eV": -11.61, "lower_mark_eV": -12.6, "upper_mark_eV": -11.2}, "La 5d": {"electrons_per_atom": 1.4, "centre_eV": -2.14, "lower_mark_eV": -4.1, "upper_mark_eV": -0.7}, "La 4f": {"electrons_per_atom": 0.2, "centre_eV": -1.14, "lower_mark_eV": -3.5, "upper_mark_eV": -0.2}, "Re 5d": {"electrons_per_atom": 4.3, "centre_eV": -3.82, "lower_mark_eV": -4.8, "upper_mark_eV": -3.3}, "N 2p": {"electrons_per_atom": 4.1, "centre_eV": -1.87, "lower_mark_eV": -4.0, "upper_mark_eV": -0.3}}, "shares_within_0.3_eV_of_the_valence_band_top_percent": {"N 2p": 89, "Ba 5d": 3, "La 4f": 2, "La 5d": 2, "the rest": 4}, "shares_within_0.3_eV_of_the_conduction_band_bottom_percent": {"Re 5d": 29, "Ba 5d": 23, "N 2p": 20, "La 5d": 16, "La 4f": 5, "the rest": 7}, "shares_of_the_highest_filled_state_percent": {"N 2p": 93, "La 4f": 2, "La 5d": 1, "the rest": 3}, "shares_of_the_lowest_empty_state_percent": {"Re 5d": 30, "Ba 5d": 25, "N 2p": 18, "La 5d": 16, "La 4f": 4, "the rest": 7}}, "structure": {"cell": {"a": 6.213, "b": 5.959, "c": 7.467, "beta": 107.06}, "sites": [["Ba", "2e", 0.2129, 0.25, 0.4271], ["La", "2e", 0.2839, 0.25, 0.9492], ["Re", "2e", 0.7441, 0.25, 0.821], ["N", "2e", 0.9244, 0.25, 0.0574], ["N", "2e", 0.9282, 0.25, 0.6716], ["N", "4f", 0.4432, 0.5088, 0.2147]], "relaxed_in": "r²SCAN", "starting_structure": "a calculated one from the Alexandria database"}, "ground_state": {"method": "r²SCAN", "program": "our DFT code", "energy_above_hull_meV_per_atom": 0, "magnetic_order": "none"}, "notes_on_the_results": {"notes": ["The highest energy at which Ba 5p holds most of the states is −11.29 eV, and the next band begins 6.80 eV above that."]}, "run_times": {"this_property": ["Our DFT code, r²SCAN single point with density of states, 2 runs (14 atoms, 100 k-points, 800-point k-mesh for the density of states): 22 to 36 s each on 16 vCPUs (AMD EPYC).", "Of these, the runs added for the analysis of the shells (methods run: r²SCAN) used 9.6 vCPU-minutes.", "Of these, the runs added for the analysis of the band edges (methods run: r²SCAN) used 5.9 vCPU-minutes.", "A calculation may also rest on runs that weren't added for it."]}}